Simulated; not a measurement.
{"formula": "TiIrBi", "space_group": "F-43m", "property": "Bader charges", "method": {"name": "r²SCAN, with Bader's analysis of the density", "program": "our DFT code", "known_error": "In our tests on over 100 crystals, our DFT code's and VASP's mean charges of an element differed by 0.01 e in the median, and by about 0.3 e at most, in perchlorates, where our DFT code's match a calculation with all the electrons."}, "notes": ["A Bader charge is not an oxidation state: in a salt it's usually smaller, and in an alloy it also counts how the atoms share the space.", "Our own script averages the atoms' charges, and gives any maximum of the density on a bond between two like atoms of a non-metal or metalloid to those atoms.", "The values leave out spin–orbit coupling."], "caution": "The crystal's structure or ground state is in some doubt; see the notes after the results.", "values": {"mean_charges_e": {"Ti": 1.48, "Ir": -1.63, "Bi": 0.15}, "mean_basin_volumes_Å3": {"Ti": 11.4, "Ir": 25.6, "Bi": 24.6}}, "structure": {"cell": {"a": 6.267}, "sites": [["Ti", "4a", 0, 0, 0], ["Ir", "4c", 0.25, 0.25, 0.25], ["Bi", "4b", 0.5, 0.5, 0.5]], "relaxed_in": "r²SCAN", "starting_structure": "a calculated one from the Alexandria database"}, "ground_state": {"method": "r²SCAN", "program": "our DFT code", "energy_above_hull_meV_per_atom": 77, "magnetic_order": "none"}, "notes_on_the_results": {"notes": ["The remaining notes are on the crystal's structure and ground state.", "Spin–orbit coupling narrows the gap in r²SCAN little, if at all. In our tests on such compounds of Pb, Bi or Po, that gap was typically 20 to 30% narrower than HSE06's, which may itself be too wide."]}, "run_times": {"this_property": ["Our DFT code, r²SCAN single point with Bader charges (3 atoms, 9×9×9 k-mesh): 8 s on 4 vCPUs (AMD EPYC)."]}}